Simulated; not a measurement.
{"formula": "Ca6SbAs3", "space_group": "Cmc2_1", "property": "lattice thermal conductivity", "of": {"temperature_K": 300}, "method": {"name": "harmonic phonons by finite displacements in r²SCAN+rVV10", "program": "Our DFT code for the forces and phonopy 4.13 for the interpolation, with our own scripts for the force constants and sums", "known_error": "In our tests of r²SCAN, 11 of 136 crystals with a measured structure had an imaginary mode, and in 7 crystals whose lowest mode was at 20i to 73i cm⁻¹, VASP's lay within 9 cm⁻¹ of it."}, "notes": ["The values leave out spin–orbit coupling.", "The remaining notes are on the crystal's structure and ground state.", "Without spin–orbit coupling, a narrow gap in r²SCAN+rVV10 of a compound of Sb, Te, Hg or Tl can be too wide as well as too narrow."], "caution": "Some of these results are doubtful; see the notes after them.", "values": {"conductivity_W_per_m_K": null}, "structure": {"cell": {"a": 11.137, "b": 14.524, "c": 7.53}, "sites": [["Ca", "4a", 0, 0.0139, 0], ["Ca", "4a", 0, 0.2181, 0.3364], ["Ca", "8b", 0.1659, 0.4769, 0.4245], ["Ca", "8b", 0.1786, 0.2726, 0.9651], ["Sb", "4a", 0, 0.1726, 0.7197], ["As", "4a", 0, 0.3989, 0.152], ["As", "8b", 0.1963, 0.1077, 0.2127]], "relaxed_in": "r²SCAN+rVV10", "starting_structure": "a calculated one from the Alexandria database"}, "ground_state": {"method": "r²SCAN+rVV10", "program": "our DFT code", "energy_above_hull_meV_per_atom": 86, "magnetic_order": "none"}, "notes_on_the_results": {"notes": ["No conductivity was calculated, since the Boltzmann equation needs every phonon to be real.", "There are imaginary modes at 6 of the 6 wavevectors that were calculated. The lowest calculated mode is 58i cm⁻¹ at Γ. It has 59% of its kinetic energy on Sb and 31% on Ca, and moves the atoms mostly along a. Sb moves furthest. So the crystal would distort at 0 K, unless zero-point motion prevents it. Heat can make such a structure stable, which harmonic phonons can't show."]}, "run_times": {"this_property": ["Our DFT code, r²SCAN+rVV10 single point, 146 runs: from 15 s (20 atoms, 4×4×4 k-mesh) to 2.8 min (40 atoms, 32 k-points) on 16 vCPUs, summing to 2.7 h.", "Our DFT code, r²SCAN DFPT permittivity and Born charges with their ground state (20 atoms, 36 k-points, further k-points of its own for the field's response): 4.6 min on 16 vCPUs (Intel Xeon).", "phonopy, phonon spectrum and thermal properties from given force constants (20 atoms): 8 s on 4 vCPUs (Intel Xeon).", "phonopy, phonon density of states from given force constants (20 atoms): 2 s on 4 vCPUs (AMD EPYC).", "Together these used 44 vCPU-hours."]}}